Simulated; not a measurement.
{"formula": "C4H4MnN8O2", "space_group": "P2_1/c", "property": "electronic permittivity and Born charges", "method": {"name": "HSE06 perturbation theory, with the ions held, on the structure from r²SCAN+rVV10, in its magnetic order", "program": "dft", "known_error": "In our tests of HSE06 on 15 magnetic insulators, beside four in which it gave no value or didn't finish, the electronic permittivity was typically 6% from the measured one, and no crystal's mean error was much over 10%, except in two compounds of Eu, whose values were 20 and 51% too high, but no tested crystal was molecular or hydrogen-bonded."}, "notes": ["The indices and the reflectance, at normal incidence, hold well below the gap and above the vibrations, and the polarisability is by Clausius and Mossotti's relation. A single permittivity is a mean over directions, and the single index and the reflectance follow from the mean electronic permittivity. The principal indices are listed lowest first, and the birefringence is their spread.", "Tensors have x along a and y in the plane of a and b, and a Born tensor is that of the atom at its site's listed position, with a row for each direction of the field. An element's sites are numbered in the structure's order.", "The structure's stability wasn't tested in HSE06.", "The remaining notes are on the crystal's structure and ground state.", "r²SCAN makes azides too stable beside N₂. So an azide can seem stable though the real one would release energy by giving off N₂.", "Without a U, the gap in r²SCAN+rVV10 of a compound with moments on an open d shell can be several times too narrow.", "r²SCAN+rVV10 can choose the wrong magnetic order, or give one to a crystal that really has none."], "caution": "Some of these results are doubtful; see the notes after them.", "structure": {"cell": {"a": 6.268, "b": 9.947, "c": 6.425, "beta": 99.32}, "sites": [["Mn", "2a", 0, 0, 0], ["C", "4e", 0.372, 0.1101, 0.495], ["C", "4e", 0.4761, 0.0618, 0.6832], ["O", "4e", 0.2935, 0.0936, 0.1333], ["N", "4e", 0.0165, 0.6409, 0.7519], ["N", "4e", 0.097, 0.7463, 0.7926], ["N", "4e", 0.1748, 0.6482, 0.3376], ["N", "4e", 0.3961, 0.0484, 0.3125], ["H", "4e", 0.2685, 0.1973, 0.4837], ["H", "4e", 0.4606, 0.1047, 0.8346]], "relaxed_in": "r²SCAN+rVV10", "starting_structure": "a measured one from the Crystallography Open Database"}, "values": {"electronic_permittivity": 3.63, "refractive_index": 1.91, "principal_refractive_indices": [1.588, 1.946, 2.143], "birefringence": 0.555, "reflectance_below_the_gap": 0.097, "electronic_polarisability_Å3_per_formula_unit": 22.1, "electronic_permittivity_tensor": [[2.99, 0, 0.87], [0, 3.79, 0], [0.87, 0, 4.12]], "born_charges_e": [{"site": "Mn", "mean": 2.81, "tensor": [[2.2, 0.48, 0.55], [-0.73, 3.3, -0.47], [0.58, 0.47, 2.92]]}, {"site": "C1", "mean": -0.03, "tensor": [[0.28, -0.15, -0.06], [-0.18, 0.16, -0.25], [0.15, -0.24, -0.54]]}, {"site": "C2", "mean": 0.01, "tensor": [[-0.05, 0.43, -0.1], [0.3, -0.21, 0.24], [-0.15, 0.28, 0.29]]}, {"site": "O", "mean": -1.62, "tensor": [[-1.17, 0.15, -1.02], [0.19, -0.97, 0.61], [-0.95, 0.64, -2.73]]}, {"site": "N1", "mean": -1.46, "tensor": [[-0.83, -0.53, -0.21], [-0.92, -2.66, -0.71], [-0.39, -0.83, -0.89]]}, {"site": "N2", "mean": 1.42, "tensor": [[0.46, 1.17, 0.31], [1.65, 3.57, 0.82], [0.68, 1.24, 0.21]]}, {"site": "N3", "mean": -1.34, "tensor": [[-0.7, 0.57, -0.14], [0.58, -2.58, 0.62], [-0.22, 0.83, -0.73]]}, {"site": "N4", "mean": 1.08, "tensor": [[0.44, -0.56, 0.97], [-0.31, 0.51, -0.5], [0.72, -0.84, 2.28]]}, {"site": "H1", "mean": 0.27, "tensor": [[0.24, -0.05, 0], [-0.05, 0.33, 0.11], [0.01, 0.09, 0.22]]}, {"site": "H2", "mean": 0.28, "tensor": [[0.22, 0.03, -0.03], [0.04, 0.21, 0.02], [-0.13, 0.06, 0.42]]}]}, "ground_state": {"method": "r²SCAN+rVV10", "program": "dft", "energy_above_hull_meV_per_atom": 520, "magnetic_order": "antiferromagnetic"}, "notes_on_the_results": {"notes": ["Where the gap without exact exchange is narrow or closed, as it is here, HSE06's electronic permittivity can be far off."]}, "run_times": {"this_property": ["HSE06 single point (76 atoms, 12 k-points, spin-polarised): 83 s on 16 vCPUs (AMD EPYC).", "HSE06 DFPT permittivity and Born charges with their ground state (76 atoms, 12 k-points, further k-points of its own for the field's response, spin-polarised): 31 min on 32 vCPUs (Intel Xeon).", "Together these used 17 vCPU-hours."]}}